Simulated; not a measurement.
{"formula": "Nb3VB7", "space_group": "Cmcm", "property": "orbital make-up of the electronic states", "method": {"name": "r²SCAN, with Löwdin's projections of the states", "program": "our DFT code", "known_error": "In our tests on 61 crystals, our DFT code and VASP agreed within 0.05 eV on a centre and 1 point on a share nine times in ten, but another choice of orbitals often changes a share by 10 to 60% of itself, and typically moves a centre by 0.1 eV, or by 0.3 for an early metal's d and 0.7 for a metal's p."}, "notes": ["Our DFT code projects the states on free atoms' orbitals, made orthogonal by Löwdin's method, and our own script averages over energy, so counts and shares are approximate.", "A shell's centre is the mean energy of the middle 80% of its filled states, over all its element's atoms, and its marks are the means around their 10% and 90% points. Its count includes its share of the bonds, so a formally empty shell has one too.", "Energies are from the Fermi level, and states are counted down to −17 eV. A shell may have gaps between its marks, so its centre is a mean and needn't be a level. Weight in a distant band can pull a mark far out, and the centre too.", "Densities of states are of both spins, and are converged to about 5%, except beside narrow peaks and in dips. Those at the Fermi level are averaged over about 0.1 eV, so beside a steep edge they take in its tail.", "The rest of the states lies in shells that aren't named, such as most elements' outer s, or in no orbital, as between the atoms. Most metals' empty p shells aren't projected on, so their neighbours' counts and shares take in part of that weight."], "values": {"filled_shells": {"Nb 4d": {"electrons_per_atom": 4.1, "centre_eV": -4.01, "lower_mark_eV": -9.1, "upper_mark_eV": -0.9}, "V 3d": {"electrons_per_atom": 4.0, "centre_eV": -3.3, "lower_mark_eV": -8.0, "upper_mark_eV": -0.6}, "B 2p": {"electrons_per_atom": 2.5, "centre_eV": -5.77, "lower_mark_eV": -10.5, "upper_mark_eV": -3.0}}, "states_at_the_fermi_level_per_eV_per_atom": 0.24, "mean_states_per_eV_per_atom_in_ranges_from_the_fermi_level": {"−1.5 to 0 eV": 0.21, "−0.3 to 0 eV": 0.26, "0 to 0.3 eV": 0.27, "0 to 1.5 eV": 0.41}, "shares_at_the_fermi_level_percent": {"Nb 4d": 56, "V 3d": 25, "B 2p": 16, "the rest": 3}, "states_at_the_fermi_level_per_eV_per_atom_of_its_element": {"Nb 4d": 0.5, "V 3d": 0.68, "B 2p": 0.059}}, "structure": {"cell": {"a": 3.164, "b": 14.446, "c": 8.976}, "sites": [["Nb", "4c", 0, 0.248, 0.25], ["Nb", "8f", 0, 0.1073, 0.5516], ["V", "4c", 0, 0.0468, 0.25], ["B", "4c", 0, 0.4337, 0.25], ["B", "8f", 0, 0.2719, 0.5331], ["B", "8f", 0, 0.3655, 0.6508], ["B", "8f", 0, 0.4855, 0.5915]], "relaxed_in": "r²SCAN", "starting_structure": "a calculated one from the Alexandria database"}, "ground_state": {"method": "r²SCAN", "program": "our DFT code", "energy_above_hull_meV_per_atom": 31, "magnetic_order": "none"}, "notes_on_the_results": {"notes": ["Within 1.5 eV of the Fermi level the density of states, per eV and atom and averaged over about 0.1 eV, is highest (0.52) at +0.80 eV. Within 1.5 eV of the Fermi level it is lowest (0.15) at −1.15 eV."]}, "run_times": {"this_property": ["Our DFT code, r²SCAN single point with density of states (22 atoms, 576 k-points, 3,528-point k-mesh for the density of states): 2.5 min on 16 vCPUs (Intel Xeon)."]}}